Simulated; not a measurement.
{"formula": "Ge3Ir2S3", "space_group": "R-3", "property": "point defect", "of": {"defect": "Cl on S's site", "site": ["S", "18f", 0.0251, 0.1881, 0.8348]}, "method": {"name": "r²SCAN supercell at one k-point, searched from several starting structures in PBEsol, corrected for its size, and set against HSE06's band edges", "program": "VASP 6.6.1, with our DFT code for the band edges and the permittivity, and pydefect 0.10.1 for the correction"}, "notes": ["Cl₂ is taken as no richer than at 1000 K and 1 bar, and all else is at 0 K.", "Only the nearest neighbours are listed, so longer bonds may be left out.", "The remaining notes are on the crystal's structure and ground state.", "The gap in r²SCAN is typically 20 to 30% too narrow, by our tests."], "values": {"host_band_gap_eV": 1.59, "stable_charges": null, "transition_levels": [{"charges": "+1/-1", "above_valence_band_eV": null, "below_conduction_band_eV": null}], "formation_energy_with_fermi_level_at_valence_band_top_eV": {"+1": 0.75, "0": 2.0, "-1": 2.93}, "formation_energy_with_fermi_level_in_mid_gap_eV": 1.54, "growth_for_these_energies": {"favours_the_defect": "most", "chemical_potentials_from_elements_at_0_K_eV": {"Cl": -1.25, "S": -0.96}, "in_equilibrium_with": ["solid GeIrS from Alexandria", "solid GeCl₄ from the Materials Project", "solid Ir₄Ge₅ from the Materials Project"]}, "capture_of_a_carrier": {"charge_before": -1, "captures": "hole", "zero_phonon_line_eV": 0.93, "relaxation_energy_eV": 0.43, "mean_phonon_energy_meV": 20, "huang_rhys_factor": 21.5, "classical_barrier_to_nonradiative_capture_eV": 0.14, "emission_peak_if_radiative_eV": 0.5, "emission_width_at_300_K_eV": 0.36}}, "structure": {"cell": {"a": 11.768, "c": 14.482}, "sites": [["Ge", "18f", 0.0168, 0.1781, 0.3399], ["Ge", "18f", 0.0588, 0.6, 0.6027], ["Ir", "6c", 0, 0, 0.2482], ["Ir", "18f", 0.0004, 0.4987, 0.7528], ["S", "18f", 0.0251, 0.1881, 0.8348], ["S", "18f", 0.0508, 0.596, 0.0958]], "relaxed_in": "r²SCAN", "starting_structure": "a calculated one from the Open Quantum Materials Database"}, "ground_state": {"method": "r²SCAN", "program": "our DFT code", "energy_above_hull_meV_per_atom": 0, "magnetic_order": "none"}, "notes_on_the_results": {"notes": ["Charges from +1 to −1 were calculated, in a supercell of 64 atoms whose images lie 11.8 Å apart. There, at one mean-value k-point, away from Γ, VASP relaxed 13 defect structures with PBEsol, and then, with r²SCAN, the best at each charge that the defect held. A relaxation stops, often at its first step in the second functional, once it is predicted to gain under 4 meV more in the first or 8 meV in the second, and that gain is counted. One that runs out of steps may have up to 50 meV left. The size correction (after Kumagai and Oba) uses a static permittivity of 16.6 to 17.0 by axis. Of two sites it is on the one that is lowest at a charge of +1, by 0.03 eV in PBEsol. Its other charges were started only there, and on another site its levels may differ.", "Aligned by the mean electrostatic potential, HSE06's valence-band top lies 0.20 eV below r²SCAN's, and its conduction-band bottom 0.20 eV above r²SCAN's, whose gap is 1.19 eV with the supercell's settings. These values leave out spin–orbit coupling, which hardly changes the ground state's gap. Unless it is said below, a deep level stays put while those edges move, so its depth changes by that edge's shift.", "At a charge of +1, it has 2 Ir at 2.46 to 2.49 Å and 2 Ge at 2.48 to 2.87 Å, where S had 2 Ge at 2.37 to 2.57 Å and 2 Ir at 2.40 to 2.43 Å. At a charge of −1, it has 1 Ge at 2.44 Å and 2 Ir at 2.45 to 2.48 Å, where S had 2 Ge at 2.37 to 2.57 Å and 2 Ir at 2.40 to 2.43 Å (of which 1 Ge is now 3.67 Å away), and one Ge atom has moved 1.0 Å away from the defect's site.", "At a charge of −1 the defect can capture a hole from the valence-band top, which frees 0.93 eV. The atoms then move, by 4.5 amu^½ Å in mass-weighted distance, and give 0.43 eV to phonons, so the emission peaks at 0.50 eV. Of that relaxation, 0.04 eV is the correction for the cell's size, mostly for the ions' polarisation beyond it. The motion and its forces are only those within the cell. By the forces that set off that motion, the phonons' mean energy is 20 meV, and so the Huang–Rhys factor is 21. That makes the band 0.22 eV wide at half its height in the cold, and 0.36 eV at 300 K. The two states' parabolas cross 0.14 eV up, which is the classical barrier to capture without light. Any error in HSE06's gap passes into these energies. This capture is at the level (0/−1), 0.93 eV above the valence-band top and 0.67 eV below the conduction-band bottom. That isn't among the levels above, since the state at a charge of 0 misses being stable by 0.16 eV where it comes nearest. In that state, with one unpaired electron, it has 1 Ge at 2.45 Å and 2 Ir at 2.45 to 2.48 Å, where S had 2 Ge at 2.37 to 2.57 Å and 2 Ir at 2.40 to 2.43 Å (of which 1 Ge is now 3.20 Å away). Stiff modes rule the phonons' mean energy, so the Huang–Rhys factor is a lower bound. In our tests in GaN, this method's emission peaks were 0.15 to 0.9 eV too low.", "This method gives each carrier all of its band edge's move from r²SCAN to HSE06, or none of it, though a carrier may really take a part. Carriers in a wide orbital are given all of it, which raises the calculated state by 0.2 eV at a charge of 0, and may be too much. That leaves the list of stable charges and the level (+1/−1) unsettled.", "These numbers aren't settled, and are only for information. The charges that came out stable are +1 and −1. Counted from the valence-band top, the runs put the level (+1/−1) at 1.09 eV."], "on_the_method": {"known_error": "Twenty donors' levels were 0.15 eV from measured ones on average, but the seven deeper than 0.1 eV were 0.4 off and the worst 1.4; formation energies were 0.5 eV off for Schottky and Frenkel pairs, nearly all in halides, and a like calculation of neutral oxygen vacancies was 0.8 eV off."}}, "run_times": {"this_property": ["Our DFT code, HSE06 single point with band energies (32 atoms, 32 k-points, bands at 1 k-point): 3.4 min on 32 vCPUs (AMD EPYC).", "Our DFT code, r²SCAN single point with band energies (32 atoms, 32 k-points, bands at 4 k-points): 11 s on 16 vCPUs (AMD EPYC).", "Our DFT code, r²SCAN DFPT Γ-point phonons, permittivity and Born charges with their ground state (32 atoms, 54 k-points, further k-points of its own for the field's response): 12 s on one H100 GPU.", "pydefect, finite-size charge corrections, 13 runs: 2 to 3 s each on 4 vCPUs (AMD EPYC), summing to 32 s.", "Its runs, timed or not, include those on the perfect crystal, and any on an element, but not those behind its hull of competing phases."]}}